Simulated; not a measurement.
{"formula": "Ni6GaSe2", "space_group": "I4mm", "property": "magnetic moments under pressure", "method": {"name": "r²SCAN, from cells of slightly less and more volume with the shape and atoms relaxed, at 0 K", "program": "dft", "known_error": "In our tests of r²SCAN on three strongly magnetic metals, the net moment's fall with pressure was within 12% of the measured one in two of them, but three times too small in YFe₂, and in 29 crystals whose d ln m/d ln V was 1 or more, another meta-GGA found no magnetic order in half, and typically differed by a factor of two in the rest."}, "caution": "Some of these results are doubtful; see the notes after them.", "values": {"log_moment_slope_with_log_volume": null, "hydrostatic_bulk_modulus_GPa": 131}, "structure": {"cell": {"a": 3.575, "c": 18.427}, "sites": [["Ni", "2a", 0, 0, 0], ["Ni", "2a", 0, 0, 0.2978], ["Ni", "4b", 0, 0.5, 0.0952], ["Ni", "4b", 0, 0.5, 0.404], ["Ga", "2a", 0, 0, 0.4993], ["Se", "2a", 0, 0, 0.1738], ["Se", "2a", 0, 0, 0.8167]], "relaxed_in": "r²SCAN", "starting_structure": "a calculated one, made by putting other elements into a structure from the Materials Project or the Crystallography Open Database and relaxing it with the learned potential PET-OMat"}, "ground_state": {"method": "r²SCAN", "program": "dft", "energy_above_hull_meV_per_atom": 51, "magnetic_order": "ferrimagnetic", "kind_of_order_is_decided_in_this_method": false}, "notes_on_the_results": {"notes": ["With 2% less and more volume (steps of 0.02 in ln V), and the shape and atoms relaxed, in the same magnetic order, the pressure changes by +2.84 and −2.41 GPa, which is a bulk modulus of 131 GPa. Each 1% of volume changes a by 0.35% and c by 0.31%.", "The integral of the spin density's size, which is 0.14 μB per atom, changes by −22.92% when squeezed and by +40.83% when stretched. Those make no single slope, as where the spin state changes. The squeezed side alone gives a d ln m/d ln V of 11.46 and the stretched side 20.42, and neither counts as a result.", "The remaining notes are on the crystal's structure and ground state.", "The magnetic order is undecided, since the lowest states are too close to rank with confidence. DFT often gives a metal weak moments that the real one lacks, so this one's may not be real."]}, "run_times": {"this_property": ["r²SCAN relaxation in a fixed cell, 7 runs (18 atoms, 392 k-points, spin-polarised): from 2.8 min (5 steps) to 11 min (4 steps) on 16 vCPUs, summing to 45 min."]}}